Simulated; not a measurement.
{"formula": "Sr2CrSbO6", "space_group": "C2/m", "property": "band gap and magnetic moments under pressure", "method": {"name": "r²SCAN+U (U = 1 eV on Cr), from cells of slightly less and more volume with the shape and atoms relaxed, at 0 K", "program": "dft", "known_error": "In our tests of r²SCAN on nine mostly stiff crystals without moments, the gap's dE/d ln V was on average 1.0 eV from the measured one and its dE/dP 7 meV per GPa, though a soft crystal's error per GPa can be many times that, and those tests say nothing of a magnet's slopes."}, "notes": ["The slopes leave out spin–orbit coupling, which can change them.", "The remaining notes are on the crystal's structure and ground state.", "In our tests on oxides, the gap in r²SCAN with a U missed measured ones by 0.5 eV on average, and was about as often too wide as too narrow.", "r²SCAN+U can choose the wrong magnetic order, or give one to a crystal that really has none."], "values": {"gap_slope_with_pressure_meV_per_GPa": 18.5, "gap_slope_with_log_volume_eV": -3.16, "least_direct_gap_slope_with_log_volume_eV": -3.16, "log_moment_slope_with_log_volume": 0.14, "hydrostatic_bulk_modulus_GPa": 171}, "structure": {"cell": {"a": 9.649, "b": 5.564, "c": 5.608, "beta": 125.55}, "sites": [["Sr", "4i", 0.2503, 0, 0.7477], ["Cr", "2a", 0, 0, 0], ["Sb", "2d", 0, 0.5, 0.5], ["O", "4i", 0.2514, 0, 0.1993], ["O", "8j", 0.0275, 0.251, 0.2793]], "relaxed_in": "r²SCAN+U (U = 1 eV on Cr)", "starting_structure": "a calculated one from the Materials Project"}, "ground_state": {"method": "r²SCAN+U", "program": "dft", "energy_above_hull_meV_per_atom": 0, "band_gap_eV": 2.07, "band_gap_with_spin_orbit_eV": 2.07, "magnetic_order": "antiferromagnetic"}, "notes_on_the_results": {"notes": ["With 2% less and more volume (steps of 0.02 in ln V), and the shape and atoms relaxed, in the same magnetic order, the pressure changes by +3.57 and −3.26 GPa, which is a bulk modulus of 171 GPa. Each 1% of volume changes a by 0.33%, b by 0.35% and c by 0.30%, and the angles too.", "The r²SCAN+U gap changes by +64 meV when squeezed and by −63 meV when stretched, so dE/d ln V is −3.16 eV and dE/dP is 18.5 meV per GPa.", "The least direct gap changes by +64 meV when squeezed and by −63 meV when stretched, so its dE/d ln V is −3.16 eV and its dE/dP is 18.5 meV per GPa.", "The integral of the spin density's size, which is 0.32 μB per atom, changes by −0.28% when squeezed and by +0.30% when stretched, so d ln m/d ln V is 0.14."]}, "run_times": {"this_property": ["r²SCAN+U relaxation in a fixed cell, 9 runs (20 atoms, 150 k-points, spin-polarised): from 27 s (1 step) to 97 s (5 steps) on 16 vCPUs, summing to 7.0 min.", "r²SCAN+U single point with band energies, 3 runs (20 atoms, 150 k-points, bands at 67 k-points, spin-polarised): 19 to 25 s each on 16 vCPUs (AMD EPYC), summing to 63 s.", "Together these used 2.2 vCPU-hours."]}}